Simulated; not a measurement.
{"formula": "BaLa2ZnO5", "space_group": "I4/mcm", "property": "relaxed structure and ground state", "method": {"name": "RPBE", "program": "dft", "in_general": "The crystal is relaxed with density functional theory in a plane-wave PAW code, using RPBE, a GGA functional, with spin. DFT starts from a learned potential's guess (PET-MAD or PET-OMat) where that lies near the starting structure, and from the starting structure too where the guess goes far. A few collinear magnetic orders are tried wherever a moment survives, and the relaxation keeps the starting symmetry unless such an order lowers it. All this is at 0 K, for perfectly ordered crystals, without zero-point energy, spin–orbit coupling, a Hubbard U or long-range dispersion forces."}, "structure": {"cell": {"a": 7.013, "c": 11.83}, "sites": [["Ba", "4a", 0, 0, 0.25], ["La", "8h", 0.1782, 0.6782, 0], ["Zn", "4b", 0, 0.5, 0.25], ["O", "4c", 0, 0, 0], ["O", "16l", 0.1456, 0.6456, 0.367]], "relaxed_in": "RPBE", "starting_structure": "a measured one from the Crystallography Open Database", "before_relaxation": {"space_group": "I4/mcm", "cell": {"a": 6.91, "c": 11.598}, "sites": [["Ba", "4a", 0, 0, 0.25], ["La", "8h", 0.1737, 0.6737, 0], ["Zn", "4b", 0, 0.5, 0.25], ["O", "4c", 0, 0, 0], ["O", "16l", 0.1452, 0.6452, 0.3643]]}}, "values": {"volume_Å3_per_atom": 16.16, "density_g_per_cm3": 6.4, "formation_energy_eV_per_atom": -2.621, "band_gap_eV": 3.3, "least_direct_gap_eV": 3.48, "magnetic_order": "none"}, "measured": ["Measured at an unlisted temperature: a = 6.910 Å and c = 11.598 Å (Kaduk et al., Journal of Research of the National Institute of Standards and Technology, 1999; COD 6000290). The relaxed volume is 5.1% larger. In the measured cell, the relaxed fractional coordinates put every atom within 0.05 Å of its measured place."], "notes_on_the_results": {"notes": ["Relaxed BaLa₂ZnO₅: space group I4/mcm, 18 atoms in the primitive cell, 16.16 Å³ per atom, 6.40 g/cm³", "Neighbours: Ba has 10 O (2 at 2.96 and 8 at 3.02 Å). La has 8 O (2 at 2.35, 2 at 2.58 and 4 at 2.77 Å). Zn has 4 O at 2.00 Å [ZnO₄ tetrahedron, angles 92 to 119°]. O1 has 4 La at 2.58 Å and 2 Ba at 2.96 Å. O2 has 1 Zn at 2.00 Å, 3 La (1 at 2.35 and 2 at 2.77 Å) and 2 Ba at 3.02 Å. The shortest La–Zn distance is 3.45 Å, Ba–Zn 3.51 Å, La–La 3.53 Å and Ba–La 3.92 Å.", "Formation energy: −2.621 eV per atom, from bcc Ba (space group Im-3m), double hcp La (space group P6_3/mmc), hcp Zn (space group P6_3/mmc) and O₂ molecules.", "Magnetism: no moments survive from a start with parallel spins.", "Band gap (RPBE): 3.30 eV, indirect, from Γ to the zone-boundary point k = (0, 0, 1). The least direct gap is 3.48 eV, at the zone-boundary point k = (0, 0, 1). Here k is in the reciprocal axes of the conventional cell."]}, "run_times": {"this_calculation": ["RPBE single point, 2 runs (18 atoms): 8 s (32 k-points, spin-polarised) and 9 s (128 k-points) on 4 vCPUs (AMD EPYC).", "RPBE relaxation (18 atoms, 32 k-points, 6 steps): 13 s on 4 vCPUs (Intel Xeon).", "RPBE single point with band energies, 2 runs (18 atoms, 32 k-points): 9 s (bands at 12 k-points) and 14 s (bands at 42 k-points) on 4 vCPUs.", "Together these used 3.5 vCPU-minutes."]}}